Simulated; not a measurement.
{"formula": "Zr2Bi", "space_group": "Cmcm", "property": "orbital make-up of the electronic states", "method": {"name": "r²SCAN, with Löwdin's projections of the states", "program": "our DFT code", "known_error": "In our tests on 61 crystals, our DFT code and VASP agreed within 0.05 eV on a centre and 1 point on a share nine times in ten, but another choice of orbitals often changes a share by 10 to 60% of itself, and typically moves a centre by 0.1 eV, or by 0.3 for an early metal's d and 0.7 for a metal's p."}, "notes": ["Our DFT code projects the states on free atoms' orbitals, made orthogonal by Löwdin's method, and our own script averages over energy, so counts and shares are approximate.", "A shell's centre is the mean energy of the middle 80% of its filled states, over all its element's atoms, and its marks are the means around their 10% and 90% points. Its count includes its share of the bonds, so a formally empty shell has one too.", "Energies are from the Fermi level, and states are counted down to −17 eV. A shell may have gaps between its marks, so its centre is a mean and needn't be a level. Weight in a distant band can pull a mark far out, and the centre too.", "Densities of states are of both spins, and are converged to about 5%, except beside narrow peaks and in dips. Those at the Fermi level are averaged over about 0.1 eV, so beside a steep edge they take in its tail.", "The rest of the states lies in shells that aren't named, such as most elements' outer s, or in no orbital, as between the atoms. Most metals' empty p shells aren't projected on, so their neighbours' counts and shares take in part of that weight.", "These states are calculated without spin–orbit coupling, which would split Bi 6p."], "caution": "The crystal's structure or ground state is in some doubt; see the notes after the results.", "values": {"filled_shells": {"Zr 4d": {"electrons_per_atom": 3.2, "centre_eV": -1.61, "lower_mark_eV": -4.7, "upper_mark_eV": -0.3}, "Bi 6s": {"electrons_per_atom": 1.6, "centre_eV": -11.72, "lower_mark_eV": -12.3, "upper_mark_eV": -9.5}, "Bi 6p": {"electrons_per_atom": 3.5, "centre_eV": -3.54, "lower_mark_eV": -5.1, "upper_mark_eV": -1.6}}, "states_at_the_fermi_level_per_eV_per_atom": 0.71, "mean_states_per_eV_per_atom_in_ranges_from_the_fermi_level": {"−1.5 to 0 eV": 0.98, "−0.3 to 0 eV": 0.78, "0 to 0.3 eV": 0.75, "0 to 1.5 eV": 0.8}, "shares_at_the_fermi_level_percent": {"Zr 4d": 84, "Bi 6p": 5, "Bi 6s": 1, "the rest": 9}, "states_at_the_fermi_level_per_eV_per_atom_of_its_element": {"Zr 4d": 0.9, "Bi 6s": 0.023, "Bi 6p": 0.11}}, "structure": {"cell": {"a": 3.889, "b": 14.645, "c": 4.918}, "sites": [["Zr", "4c", 0, 0.0712, 0.25], ["Zr", "4c", 0, 0.7417, 0.25], ["Bi", "4c", 0, 0.4023, 0.25]], "relaxed_in": "r²SCAN", "starting_structure": "a calculated one from the Open Quantum Materials Database"}, "ground_state": {"method": "r²SCAN", "program": "our DFT code", "energy_above_hull_meV_per_atom": 53, "magnetic_order": "ferromagnetic", "kind_of_order_is_decided_in_this_method": false}, "notes_on_the_results": {"notes": ["Within 1.5 eV of the Fermi level the density of states, per eV and atom and averaged over about 0.1 eV, is highest (1.21) at −0.85 eV. It stays above half of that from −1.68 to +0.42 eV, which reaches beyond those 1.5 eV. Within 1.5 eV of the Fermi level it is lowest (0.52) at +0.60 eV.", "The remaining notes are on the crystal's structure and ground state.", "The crystal lies 53 meV per atom above another structure of this formula, one built by analogy with a form of Zr₂Sb, in space group I4/mmm.", "The magnetic order is undecided, since the lowest states are too close to rank with confidence. DFT often gives a metal weak moments that the real one lacks, so this one's may not be real."]}, "run_times": {"this_property": ["Our DFT code, r²SCAN single point with density of states (6 atoms, 700 k-points, 4,536-point k-mesh for the density of states, spin-polarised): 79 s on 16 vCPUs (Intel Xeon)."]}}